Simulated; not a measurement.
{"material": "amorphous Sb₂₂Te₆₅Se₁₃", "nominal_atomic_percent": {"Sb": 22.0, "Se": 13.0, "Te": 65.0}, "how_its_cells_were_made": "A learned potential (a NEP) cooled 6 melts of about 100 atoms (starting temperature 1200 K) at 0.7 to 2.1 K/ps, under 0.3 GPa, and another, PET-MAD, annealed them. VASP, in r²SCAN+rVV10 without spin, then relaxed each glass's atoms and volume at 0 K. The melts were cooled under a load, which was chosen to bring six trial glasses near their measured densities. So fast a quench leaves more disorder than a real glass has, and the composition may really crystallise or unmix.", "cell": "Number 1 of 6. One cell's values scatter about the glass's.", "atoms_in_the_cell": {"Sb": 22, "Se": 13, "Te": 65}, "structure": {"method": "A learned potential's quench, last relaxed in r²SCAN+rVV10 by our DFT code.", "cubic_cell_side_angstrom": 15.115, "positions_angstrom": {"Sb": [[8.57, 9.11, 10.73], [9.89, 0.04, 1.77], [8.99, 5.06, 9.6], [10.42, 8.77, 1.37], [0.05, 14.1, 14.8], [11.17, 3.48, 4.07], [13.99, 8.03, 2.72], [5.07, 12.43, 9.73], [5.23, 7.04, 10.35], [7.52, 13.91, 12.47], [7.56, 8.09, 6.78], [1.12, 13.57, 11.03], [13.25, 3.35, 12.91], [13.59, 10.97, 0.1], [1.94, 14.11, 7.09], [6.45, 7.59, 3.0], [13.31, 6.24, 9.88], [8.94, 14.69, 5.67], [11.84, 13.88, 12.78], [13.33, 6.99, 14.05], [1.76, 6.17, 11.75], [0.81, 1.75, 4.6]], "Se": [[12.62, 13.8, 0.34], [12.28, 10.42, 2.36], [15.07, 8.58, 0.29], [5.27, 8.16, 5.4], [5.75, 11.96, 12.21], [13.92, 12.4, 12.35], [6.29, 9.31, 9.39], [3.98, 4.37, 11.51], [12.01, 6.61, 1.84], [1.09, 4.76, 13.91], [0.99, 14.28, 4.64], [0.63, 12.06, 1.19], [0.13, 4.54, 10.44]], "Te": [[12.64, 3.63, 7.83], [6.68, 9.73, 14.37], [5.99, 11.87, 6.55], [13.68, 12.14, 5.25], [2.36, 10.26, 12.57], [0.79, 1.92, 7.62], [6.57, 5.43, 8.13], [13.73, 4.79, 5.48], [5.03, 0.9, 12.74], [14.52, 8.2, 11.71], [5.17, 5.04, 13.66], [3.37, 0.06, 1.45], [11.71, 14.93, 6.58], [0.67, 10.48, 4.72], [3.56, 14.83, 9.98], [3.15, 5.4, 6.96], [10.56, 0.81, 9.37], [0.85, 1.34, 1.35], [14.9, 7.64, 7.48], [9.94, 13.0, 3.63], [8.62, 1.73, 3.68], [8.59, 12.29, 7.98], [9.41, 1.5, 12.01], [5.9, 13.88, 4.67], [6.69, 4.38, 5.26], [7.83, 6.58, 11.89], [0.91, 1.16, 11.99], [2.67, 6.91, 3.95], [7.27, 14.33, 9.33], [4.2, 10.95, 2.46], [3.66, 13.92, 14.17], [6.04, 4.62, 2.48], [6.57, 1.97, 14.84], [14.66, 13.55, 8.65], [9.58, 9.47, 4.74], [10.21, 7.9, 8.78], [11.14, 13.25, 9.75], [4.13, 8.13, 13.01], [7.67, 7.24, 0.21], [3.21, 3.01, 8.34], [8.71, 6.47, 4.72], [2.67, 11.27, 6.53], [2.72, 7.61, 8.77], [0.54, 5.55, 2.75], [3.75, 8.32, 1.7], [8.47, 11.33, 0.83], [8.56, 4.5, 1.39], [2.3, 10.61, 9.79], [11.42, 5.17, 11.89], [12.57, 1.04, 4.16], [10.02, 3.63, 6.94], [14.35, 10.19, 8.61], [13.1, 3.05, 1.65], [6.95, 10.61, 3.21], [7.31, 14.48, 0.55], [7.36, 2.82, 10.73], [11.27, 8.9, 13.72], [4.87, 0.87, 6.34], [13.43, 1.31, 10.93], [9.68, 11.99, 13.05], [11.16, 2.63, 14.79], [12.58, 7.51, 5.75], [3.64, 2.26, 4.31], [3.02, 4.94, 0.45], [12.09, 10.37, 6.77]]}}, "density": {"method": "The volume that VASP's r²SCAN+rVV10 gave after the learned potential's quench.", "known_error": "It was about 4% under the measured density in 32 chalcogenide glasses and films.", "g_per_cm3": 5.77}, "thermal_conductivity": {"method": "Calculated by the harmonic theory of Allen and Feldman, in r²SCAN+rVV10 without spin, by our plane-wave PAW DFT code. That relaxed the cell's atoms again at its volume, to 0.003 eV/Å, and found its force constants by perturbation theory, at 300 eV and Γ. They were interpolated to 4×4×4 wavevectors. The long-ranged forces of the Born charges are left out in this cell, where the filled and empty levels at that k-point, which may be a defect's, lie within 0.5 eV, and the levels there are smeared by 0.05 eV. A mode's diffusivity sums its couplings to the others by the heat flux, and we gave that sum's delta function a Gaussian's standard deviation of 0.27 meV, which is four spacings of the lower half of the modes. The modes have Bose–Einstein statistics, and the structure is frozen at every temperature. Anharmonicity, the long free paths of sound waves, any electrons' heat and a film's interfaces are left out.", "known_error": "It usually reads low, and it failed its check on changes. For about 35 chalcogenide glasses and films at room temperature, it gave a median of about 0.75 of the measured value, and 0.6 to 1.15 for eight in ten. Most bulk selenides read about 0.7, as did Ge₂Sb₂Te₅, the best-measured film, while one laboratory's films and two Te-rich glasses mostly read high. It followed the changes among bulk Ge–Ga–Se glasses, but among like tellurides it did worse than assuming none. Other temperatures are unchecked, and many such glasses soften or crystallise below 600 K.", "cautions": ["Some of these results are doubtful; see the notes after them."], "at_300_k_w_per_m_k": 0.146, "along_x_y_and_z_at_300_k_w_per_m_k": [0.151, 0.122, 0.167], "by_temperature_w_per_m_k": {"100 K": 0.138, "150 K": 0.143, "200 K": 0.145, "250 K": 0.146, "300 K": 0.146, "400 K": 0.147, "500 K": 0.147, "600 K": 0.147}, "notes_on_the_results": {"cautions": ["In this cell, some interpolated modes away from Γ are imaginary, and are left out."]}}, "notes_on_the_results": {"remarks": ["1 of the 6 melts showed Bragg peaks at first, and ended amorphous only when cooled again, faster."]}, "run_times": ["r²SCAN+rVV10 relaxation, perturbation theory and Allen–Feldman sums in our DFT code (100 atoms): 3,463 s on 16 vCPUs (AMD EPYC)."]}